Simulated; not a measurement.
{"formula": "KPuTiO6", "space_group": "P-31c", "property": "orbital make-up of the electronic states", "method": {"name": "r²SCAN+U (U = 1 eV on Pu and 1.4 eV on Ti), with Löwdin's projections of the states", "program": "dft", "known_error": "We haven't tested it with a U on an f shell, and without a U another choice of orbitals often changes a share by 10 to 60% of itself, and typically moves a centre by 0.1 eV, or by 0.3 for an early metal's d and 0.7 for a metal's p."}, "notes": ["The DFT code projects the states on free atoms' orbitals, made orthogonal by Löwdin's method, and our own script averages over energy, so counts and shares are approximate.", "A shell's centre is the mean energy of the middle 80% of its filled states, over all its element's atoms, and its marks are the means around their 10% and 90% points. Its count includes its share of the bonds, so a formally empty shell has one too.", "What a shell has below the lowest energy that is counted, as in the 2s bands of N, O and F, is left out, so its count can be short.", "Energies are from the valence-band top, and states are counted down to −12 eV, or −17 for K 3p. A shell may have gaps between its marks, so its centre is a mean and needn't be a level. Weight in a distant band can pull a mark far out, and the centre too.", "The U lowers the filled states of the shell that it acts on and raises the empty ones, so these figures depend on its size.", "In reality the 5f states of Pu are much changed by spin–orbit coupling and by correlation, which are left out, so their figures are only a rough guide.", "The shares of the highest filled and the lowest empty state are means over any states that are degenerate with them. Those within 0.3 eV can differ, since a flatter band nearby can outweigh that state.", "The rest of the states lies in shells that aren't named, such as most elements' outer s, or in no orbital, as between the atoms. Most metals' empty p shells aren't projected on, so their neighbours' counts and shares take in part of that weight.", "The d shell of Pu is wide enough to take in part of the neighbours' states, so its weight in the filled states can be too high.", "The remaining notes are on the crystal's structure and ground state.", "With spin–orbit coupling a gap in r²SCAN+U is usually too narrow, so it needn't be nearer the real one than the gap without.", "r²SCAN+U can choose the wrong magnetic order, or give one to a crystal that really has none."], "caution": "The crystal's structure or ground state is in some doubt; see the notes after the results.", "structure": {"cell": {"a": 5.346, "c": 11.67}, "sites": [["K", "2b", 0, 0, 0], ["Pu", "2c", "1/3", "2/3", 0.25], ["Ti", "2d", "2/3", "1/3", 0.25], ["O", "12i", 0.0037, 0.3806, 0.6589]], "relaxed_in": "r²SCAN+U (U = 1 eV on Pu and 1.4 eV on Ti)", "starting_structure": "a calculated one from the Alexandria database"}, "values": {"filled_shells": {"K 3p": {"electrons_per_atom": 6.0, "centre_eV": -10.72, "lower_mark_eV": -10.8, "upper_mark_eV": -10.7}, "Pu 6d": {"electrons_per_atom": 1.5, "centre_eV": -3.44, "lower_mark_eV": -4.0, "upper_mark_eV": -1.9}, "Pu 5f": {"electrons_per_atom": 4.7, "centre_eV": -1.89, "lower_mark_eV": -3.3, "upper_mark_eV": -0.6}, "Ti 3d": {"electrons_per_atom": 1.9, "centre_eV": -2.82, "lower_mark_eV": -3.9, "upper_mark_eV": -1.0}, "O 2p": {"electrons_per_atom": 4.6, "centre_eV": -2.18, "lower_mark_eV": -3.8, "upper_mark_eV": -0.5}}, "shares_within_0.3_eV_of_the_valence_band_top_percent": {"O 2p": 82, "Pu 5f": 10, "Ti 3d": 1, "the rest": 6}, "shares_within_0.3_eV_of_the_conduction_band_bottom_percent": {"Pu 5f": 75, "O 2p": 17, "Ti 3d": 5, "the rest": 2}, "shares_of_the_highest_filled_state_percent": {"O 2p": 85, "Pu 5f": 12, "the rest": 4}, "shares_of_the_lowest_empty_state_percent": {"Pu 5f": 75, "O 2p": 12, "Ti 3d": 10, "Pu 6d": 1, "the rest": 3}, "other_spins_edge_below_the_valence_band_top_eV": 0.11, "other_spins_edge_above_the_conduction_band_bottom_eV": 0.22, "top_and_bottom_have_opposite_spins": false}, "ground_state": {"method": "r²SCAN+U", "program": "dft", "energy_above_hull_meV_per_atom": 134, "magnetic_order": "ferromagnetic", "kind_of_order_is_decided_in_this_method": false}, "notes_on_the_results": {"notes": ["The highest energy at which K 3p holds most of the states is −10.63 eV, and the next band begins 6.55 eV above that.", "The remaining notes are on the crystal's structure and ground state.", "The ground state's moments on plutonium are the spins alone, without the orbital moments that spin–orbit coupling brings. The real moments on plutonium, and their order, may be quite different, or they may vanish.", "The magnetic order is undecided, since the lowest states are too close to rank with confidence.", "The gap depends on the order: in r²SCAN+U and on the same k-points, another state, with opposed spins and no net moment, has a gap that is 0.06 eV wider.", "The electrons with a U may settle in several states, and this is the lowest that a search found in this cell."]}, "run_times": {"this_property": ["r²SCAN+U single point with density of states (18 atoms, 108 k-points, 720-point k-mesh for the density of states, spin-polarised): 84 s on 16 vCPUs (Intel Xeon)."]}}